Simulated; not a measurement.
{"series": "on α-cristobalite SiO₂(101) with 4.9 single silanols per nm²: first Si(OEt)₄ binds at O–H and loses OEt as EtOH; and in this step H₂O replaces the grafted group's OEt with OH, releasing EtOH, with or without a helper, whose own adsorption counts in energies from the gas", "what_changes": "the helping molecule", "about": "These values are gathered from the members' own records, and the series may have further members that aren't given here. A pair of members is compared in the methods that have both. The methods disagree on it if two put it in opposite orders, each by more than any stated margin, and it's otherwise too close to tell if one is within that margin. Signs are counted likewise. A percentage is null where the mean size is within the margin. Agreement between methods doesn't show that they're right.", "quantities": [{"quantity": "the barrier from the lowest earlier minimum on the surface to the saddle, in eV", "methods_and_checks": ["Plane-wave PAW DFT on slabs in the DFT code, with no zero-point terms. A learned potential proposed the structures, r²SCAN+rVV10 converged them, and any other method is a single point on those. This sort of step missed our check against measurements. Against 4 measured apparent activation energies, of silanes with silica's OH and of water with Al–CH₃, with zero-point terms added, r²SCAN+rVV10 was off by 0.27 eV on average (31% of their mean size), and too low in 2. On the same structures the error was 0.26 eV (30%) in HSE06-D3(BJ), 0.28 eV (33%) in rev-vdW-DF2, 0.48 eV (56%) in RPBE. Of 5 differences over 0.3 eV between those cases, r²SCAN+rVV10 had the right sign in 3, and was off by 0.45 eV (55%) on average. One reference was measured in supercritical CO₂, and one is our slope through two measured rates. No barrier of a metal precursor, or on a nitride, was checked. As a rough test of energies, one molecule's ligand exchanges in r²SCAN+rVV10 released this share of a whole cycle's measured heat, which includes the film's condensation: 72% for Al₂O₃. RPBE has no dispersion term, so can put a state that dispersion binds, as it does a large adsorbed molecule, far too high. The methods' agreement is therefore also counted without it. A value “on a cluster” is a hybrid's on the slab, corrected to the named method on a cluster that is cut from it, and so isn't independent of that hybrid's."], "members": [{"member": "none", "note": "Its own record lists a doubt.", "r²SCAN+rVV10": 1.24, "CCSD(T) on a cluster": 1.49, "HSE06-D3(BJ)": 1.42, "rev-vdW-DF2": 1.26, "RPBE": 1.65, "ωB97M-V": 1.43}, {"member": "one H₂O from the gas, which passes the proton on", "note": "Its own record lists a doubt.", "r²SCAN+rVV10": 1.42, "CCSD(T) on a cluster": 1.68, "HSE06-D3(BJ)": 1.62, "rev-vdW-DF2": 1.45, "RPBE": 1.85, "ωB97M-V": 1.61}], "agreement": {"margin": 0.03, "all methods but CCSD(T) on a cluster and RPBE": {"on_each_member's_sign": {"agree": 2, "disagree": 0}, "on_each_pair's_order": {"agree": 1, "disagree": 0}}, "all methods": {"on_each_member's_sign": {"agree": 2, "disagree": 0}, "on_each_pair's_order": {"agree": 1, "disagree": 0}}, "HSE06-D3(BJ) against r²SCAN+rVV10": {"on_each_member's_sign": {"agree": 2, "disagree": 0}, "on_each_pair's_order": {"agree": 1, "disagree": 0}, "mean_difference": 0.19, "mean_absolute_difference_as_percent_of_the_mean_size": 14.3, "mean_absolute_difference_in_changes_between_members_as_percent_of_their_mean_size": 11.1}, "rev-vdW-DF2 against r²SCAN+rVV10": {"on_each_member's_sign": {"agree": 2, "disagree": 0}, "on_each_pair's_order": {"agree": 1, "disagree": 0}, "mean_difference": 0.025, "mean_absolute_difference_as_percent_of_the_mean_size": 1.9, "mean_absolute_difference_in_changes_between_members_as_percent_of_their_mean_size": 5.6}, "ωB97M-V against r²SCAN+rVV10": {"on_each_member's_sign": {"agree": 2, "disagree": 0}, "on_each_pair's_order": {"agree": 1, "disagree": 0}, "mean_difference": 0.19, "mean_absolute_difference_as_percent_of_the_mean_size": 14.3, "mean_absolute_difference_in_changes_between_members_as_percent_of_their_mean_size": 0.0}, "CCSD(T) on a cluster against r²SCAN+rVV10": {"on_each_member's_sign": {"agree": 2, "disagree": 0}, "on_each_pair's_order": {"agree": 1, "disagree": 0}, "mean_difference": 0.255, "mean_absolute_difference_as_percent_of_the_mean_size": 19.2, "mean_absolute_difference_in_changes_between_members_as_percent_of_their_mean_size": 5.6}, "RPBE against r²SCAN+rVV10": {"on_each_member's_sign": {"agree": 2, "disagree": 0}, "on_each_pair's_order": {"agree": 1, "disagree": 0}, "mean_difference": 0.42, "mean_absolute_difference_as_percent_of_the_mean_size": 31.6, "mean_absolute_difference_in_changes_between_members_as_percent_of_their_mean_size": 11.1}}}, {"quantity": "the largest rise on the whole way from the reactants to the products, any desorption included, in eV", "methods_and_checks": ["Plane-wave PAW DFT on slabs in the DFT code, with no zero-point terms. A learned potential proposed the structures, r²SCAN+rVV10 converged them, and any other method is a single point on those. This sort of step missed our check against measurements. Against 4 measured apparent activation energies, of silanes with silica's OH and of water with Al–CH₃, with zero-point terms added, r²SCAN+rVV10 was off by 0.27 eV on average (31% of their mean size), and too low in 2. On the same structures the error was 0.26 eV (30%) in HSE06-D3(BJ), 0.28 eV (33%) in rev-vdW-DF2, 0.48 eV (56%) in RPBE. Of 5 differences over 0.3 eV between those cases, r²SCAN+rVV10 had the right sign in 3, and was off by 0.45 eV (55%) on average. One reference was measured in supercritical CO₂, and one is our slope through two measured rates. No barrier of a metal precursor, or on a nitride, was checked. As a rough test of energies, one molecule's ligand exchanges in r²SCAN+rVV10 released this share of a whole cycle's measured heat, which includes the film's condensation: 72% for Al₂O₃. RPBE has no dispersion term, so can put a state that dispersion binds, as it does a large adsorbed molecule, far too high. The methods' agreement is therefore also counted without it. A value “on a cluster” is a hybrid's on the slab, corrected to the named method on a cluster that is cut from it, and so isn't independent of that hybrid's."], "members": [{"member": "none", "note": "Its own record lists a doubt.", "r²SCAN+rVV10": 1.24, "CCSD(T) on a cluster": 1.49, "HSE06-D3(BJ)": 1.42, "rev-vdW-DF2": 1.26, "RPBE": 1.65, "ωB97M-V": 1.43}, {"member": "one H₂O from the gas, which passes the proton on", "note": "Its own record lists a doubt.", "r²SCAN+rVV10": 1.46, "CCSD(T) on a cluster": 1.68, "HSE06-D3(BJ)": 1.62, "rev-vdW-DF2": 1.45, "RPBE": 1.85, "ωB97M-V": 1.61}], "agreement": {"margin": 0.03, "all methods but CCSD(T) on a cluster and RPBE": {"on_each_member's_sign": {"agree": 2, "disagree": 0}, "on_each_pair's_order": {"agree": 1, "disagree": 0}}, "all methods": {"on_each_member's_sign": {"agree": 2, "disagree": 0}, "on_each_pair's_order": {"agree": 1, "disagree": 0}}, "HSE06-D3(BJ) against r²SCAN+rVV10": {"on_each_member's_sign": {"agree": 2, "disagree": 0}, "on_each_pair's_order": {"agree": 1, "disagree": 0}, "mean_difference": 0.17, "mean_absolute_difference_as_percent_of_the_mean_size": 12.6, "mean_absolute_difference_in_changes_between_members_as_percent_of_their_mean_size": 9.1}, "rev-vdW-DF2 against r²SCAN+rVV10": {"on_each_member's_sign": {"agree": 2, "disagree": 0}, "on_each_pair's_order": {"agree": 1, "disagree": 0}, "mean_difference": 0.005, "mean_absolute_difference_as_percent_of_the_mean_size": 1.1, "mean_absolute_difference_in_changes_between_members_as_percent_of_their_mean_size": 13.6}, "ωB97M-V against r²SCAN+rVV10": {"on_each_member's_sign": {"agree": 2, "disagree": 0}, "on_each_pair's_order": {"agree": 1, "disagree": 0}, "mean_difference": 0.17, "mean_absolute_difference_as_percent_of_the_mean_size": 12.6, "mean_absolute_difference_in_changes_between_members_as_percent_of_their_mean_size": 18.2}, "CCSD(T) on a cluster against r²SCAN+rVV10": {"on_each_member's_sign": {"agree": 2, "disagree": 0}, "on_each_pair's_order": {"agree": 1, "disagree": 0}, "mean_difference": 0.235, "mean_absolute_difference_as_percent_of_the_mean_size": 17.4, "mean_absolute_difference_in_changes_between_members_as_percent_of_their_mean_size": 13.6}, "RPBE against r²SCAN+rVV10": {"on_each_member's_sign": {"agree": 2, "disagree": 0}, "on_each_pair's_order": {"agree": 1, "disagree": 0}, "mean_difference": 0.4, "mean_absolute_difference_as_percent_of_the_mean_size": 29.6, "mean_absolute_difference_in_changes_between_members_as_percent_of_their_mean_size": 9.1}}}, {"quantity": "the saddle's energy from the gas, in eV", "methods_and_checks": ["Plane-wave PAW DFT on slabs in the DFT code, with no zero-point terms. A learned potential proposed the structures, r²SCAN+rVV10 converged them, and any other method is a single point on those. This sort of step missed our check against measurements. Against 4 measured apparent activation energies, of silanes with silica's OH and of water with Al–CH₃, with zero-point terms added, r²SCAN+rVV10 was off by 0.27 eV on average (31% of their mean size), and too low in 2. On the same structures the error was 0.26 eV (30%) in HSE06-D3(BJ), 0.28 eV (33%) in rev-vdW-DF2, 0.48 eV (56%) in RPBE. Of 5 differences over 0.3 eV between those cases, r²SCAN+rVV10 had the right sign in 3, and was off by 0.45 eV (55%) on average. One reference was measured in supercritical CO₂, and one is our slope through two measured rates. No barrier of a metal precursor, or on a nitride, was checked. As a rough test of energies, one molecule's ligand exchanges in r²SCAN+rVV10 released this share of a whole cycle's measured heat, which includes the film's condensation: 72% for Al₂O₃. RPBE has no dispersion term, so can put a state that dispersion binds, as it does a large adsorbed molecule, far too high. The methods' agreement is therefore also counted without it. A value “on a cluster” is a hybrid's on the slab, corrected to the named method on a cluster that is cut from it, and so isn't independent of that hybrid's."], "members": [{"member": "none", "note": "Its own record lists a doubt.", "r²SCAN+rVV10": 0.49, "CCSD(T) on a cluster": 0.82, "HSE06-D3(BJ)": 0.69, "rev-vdW-DF2": 0.56, "RPBE": 1.27, "ωB97M-V": 0.76}, {"member": "one H₂O from the gas, which passes the proton on", "note": "Its own record lists a doubt.", "r²SCAN+rVV10": 0.17, "CCSD(T) on a cluster": 0.56, "HSE06-D3(BJ)": 0.43, "rev-vdW-DF2": 0.29, "RPBE": 1.26, "ωB97M-V": 0.48}], "agreement": {"margin": 0.03, "all methods but CCSD(T) on a cluster and RPBE": {"on_each_member's_sign": {"agree": 2, "disagree": 0}, "on_each_pair's_order": {"agree": 1, "disagree": 0}}, "all methods": {"on_each_member's_sign": {"agree": 2, "disagree": 0}, "on_each_pair's_order": {"agree": 0, "disagree": 0, "too_close_to_tell": 1}}, "HSE06-D3(BJ) against r²SCAN+rVV10": {"on_each_member's_sign": {"agree": 2, "disagree": 0}, "on_each_pair's_order": {"agree": 1, "disagree": 0}, "mean_difference": 0.23, "mean_absolute_difference_as_percent_of_the_mean_size": 69.7, "mean_absolute_difference_in_changes_between_members_as_percent_of_their_mean_size": 18.8}, "rev-vdW-DF2 against r²SCAN+rVV10": {"on_each_member's_sign": {"agree": 2, "disagree": 0}, "on_each_pair's_order": {"agree": 1, "disagree": 0}, "mean_difference": 0.095, "mean_absolute_difference_as_percent_of_the_mean_size": 28.8, "mean_absolute_difference_in_changes_between_members_as_percent_of_their_mean_size": 15.6}, "ωB97M-V against r²SCAN+rVV10": {"on_each_member's_sign": {"agree": 2, "disagree": 0}, "on_each_pair's_order": {"agree": 1, "disagree": 0}, "mean_difference": 0.29, "mean_absolute_difference_as_percent_of_the_mean_size": 87.9, "mean_absolute_difference_in_changes_between_members_as_percent_of_their_mean_size": 12.5}, "CCSD(T) on a cluster against r²SCAN+rVV10": {"on_each_member's_sign": {"agree": 2, "disagree": 0}, "on_each_pair's_order": {"agree": 1, "disagree": 0}, "mean_difference": 0.36, "mean_absolute_difference_as_percent_of_the_mean_size": 109.1, "mean_absolute_difference_in_changes_between_members_as_percent_of_their_mean_size": 18.8}, "RPBE against r²SCAN+rVV10": {"on_each_member's_sign": {"agree": 2, "disagree": 0}, "on_each_pair's_order": {"agree": 0, "disagree": 0, "too_close_to_tell": 1}, "mean_difference": 0.935, "mean_absolute_difference_as_percent_of_the_mean_size": 283.3, "mean_absolute_difference_in_changes_between_members_as_percent_of_their_mean_size": 96.9}}}, {"quantity": "the adsorption energy, in eV", "methods_and_checks": ["Plane-wave PAW DFT on slabs in the DFT code, with no zero-point terms. A learned potential proposed the structures, r²SCAN+rVV10 converged them, and any other method is a single point on those. This sort of step missed our check against measurements. Against 4 measured apparent activation energies, of silanes with silica's OH and of water with Al–CH₃, with zero-point terms added, r²SCAN+rVV10 was off by 0.27 eV on average (31% of their mean size), and too low in 2. On the same structures the error was 0.26 eV (30%) in HSE06-D3(BJ), 0.28 eV (33%) in rev-vdW-DF2, 0.48 eV (56%) in RPBE. Of 5 differences over 0.3 eV between those cases, r²SCAN+rVV10 had the right sign in 3, and was off by 0.45 eV (55%) on average. One reference was measured in supercritical CO₂, and one is our slope through two measured rates. No barrier of a metal precursor, or on a nitride, was checked. As a rough test of energies, one molecule's ligand exchanges in r²SCAN+rVV10 released this share of a whole cycle's measured heat, which includes the film's condensation: 72% for Al₂O₃. RPBE has no dispersion term, so can put a state that dispersion binds, as it does a large adsorbed molecule, far too high. The methods' agreement is therefore also counted without it. A value “on a cluster” is a hybrid's on the slab, corrected to the named method on a cluster that is cut from it, and so isn't independent of that hybrid's."], "members": [{"member": "none", "note": "Its own record lists a doubt.", "r²SCAN+rVV10": -0.75, "CCSD(T) on a cluster": -0.67, "HSE06-D3(BJ)": -0.74, "rev-vdW-DF2": -0.7, "RPBE": -0.38, "ωB97M-V": -0.68}, {"member": "one H₂O from the gas, which passes the proton on", "note": "Its own record lists a doubt.", "r²SCAN+rVV10": -1.25, "CCSD(T) on a cluster": -1.12, "HSE06-D3(BJ)": -1.19, "rev-vdW-DF2": -1.16, "RPBE": -0.59, "ωB97M-V": -1.14}], "agreement": {"margin": 0.03, "all methods but CCSD(T) on a cluster and RPBE": {"on_each_member's_sign": {"agree": 2, "disagree": 0}, "on_each_pair's_order": {"agree": 1, "disagree": 0}}, "all methods": {"on_each_member's_sign": {"agree": 2, "disagree": 0}, "on_each_pair's_order": {"agree": 1, "disagree": 0}}, "HSE06-D3(BJ) against r²SCAN+rVV10": {"on_each_member's_sign": {"agree": 2, "disagree": 0}, "on_each_pair's_order": {"agree": 1, "disagree": 0}, "mean_difference": 0.035, "mean_absolute_difference_as_percent_of_the_mean_size": 3.5, "mean_absolute_difference_in_changes_between_members_as_percent_of_their_mean_size": 10.0}, "rev-vdW-DF2 against r²SCAN+rVV10": {"on_each_member's_sign": {"agree": 2, "disagree": 0}, "on_each_pair's_order": {"agree": 1, "disagree": 0}, "mean_difference": 0.07, "mean_absolute_difference_as_percent_of_the_mean_size": 7.0, "mean_absolute_difference_in_changes_between_members_as_percent_of_their_mean_size": 8.0}, "ωB97M-V against r²SCAN+rVV10": {"on_each_member's_sign": {"agree": 2, "disagree": 0}, "on_each_pair's_order": {"agree": 1, "disagree": 0}, "mean_difference": 0.09, "mean_absolute_difference_as_percent_of_the_mean_size": 9.0, "mean_absolute_difference_in_changes_between_members_as_percent_of_their_mean_size": 8.0}, "CCSD(T) on a cluster against r²SCAN+rVV10": {"on_each_member's_sign": {"agree": 2, "disagree": 0}, "on_each_pair's_order": {"agree": 1, "disagree": 0}, "mean_difference": 0.105, "mean_absolute_difference_as_percent_of_the_mean_size": 10.5, "mean_absolute_difference_in_changes_between_members_as_percent_of_their_mean_size": 10.0}, "RPBE against r²SCAN+rVV10": {"on_each_member's_sign": {"agree": 2, "disagree": 0}, "on_each_pair's_order": {"agree": 1, "disagree": 0}, "mean_difference": 0.515, "mean_absolute_difference_as_percent_of_the_mean_size": 51.5, "mean_absolute_difference_in_changes_between_members_as_percent_of_their_mean_size": 58.0}}}, {"quantity": "the reaction energy, in eV", "methods_and_checks": ["Plane-wave PAW DFT on slabs in the DFT code, with no zero-point terms. A learned potential proposed the structures, r²SCAN+rVV10 converged them, and any other method is a single point on those. This sort of step missed our check against measurements. Against 4 measured apparent activation energies, of silanes with silica's OH and of water with Al–CH₃, with zero-point terms added, r²SCAN+rVV10 was off by 0.27 eV on average (31% of their mean size), and too low in 2. On the same structures the error was 0.26 eV (30%) in HSE06-D3(BJ), 0.28 eV (33%) in rev-vdW-DF2, 0.48 eV (56%) in RPBE. Of 5 differences over 0.3 eV between those cases, r²SCAN+rVV10 had the right sign in 3, and was off by 0.45 eV (55%) on average. One reference was measured in supercritical CO₂, and one is our slope through two measured rates. No barrier of a metal precursor, or on a nitride, was checked. As a rough test of energies, one molecule's ligand exchanges in r²SCAN+rVV10 released this share of a whole cycle's measured heat, which includes the film's condensation: 72% for Al₂O₃. RPBE has no dispersion term, so can put a state that dispersion binds, as it does a large adsorbed molecule, far too high. The methods' agreement is therefore also counted without it. A value “on a cluster” is a hybrid's on the slab, corrected to the named method on a cluster that is cut from it, and so isn't independent of that hybrid's."], "members": [{"member": "none", "note": "Its own record lists a doubt.", "r²SCAN+rVV10": 0.11, "HSE06-D3(BJ)": 0.12, "rev-vdW-DF2": 0.13, "RPBE": -0.16, "ωB97M-V": 0.15}, {"member": "one H₂O from the gas, which passes the proton on", "note": "Its own record lists a doubt.", "r²SCAN+rVV10": 0.11, "HSE06-D3(BJ)": 0.12, "rev-vdW-DF2": 0.13, "RPBE": -0.16, "ωB97M-V": 0.15}], "agreement": {"margin": 0.03, "all methods but RPBE": {"on_each_member's_sign": {"agree": 2, "disagree": 0}, "on_each_pair's_order": {"agree": 0, "disagree": 0, "too_close_to_tell": 1}}, "all methods": {"on_each_member's_sign": {"agree": 0, "disagree": 2}, "on_each_pair's_order": {"agree": 0, "disagree": 0, "too_close_to_tell": 1}}, "HSE06-D3(BJ) against r²SCAN+rVV10": {"on_each_member's_sign": {"agree": 2, "disagree": 0}, "on_each_pair's_order": {"agree": 0, "disagree": 0, "too_close_to_tell": 1}, "mean_difference": 0.01, "mean_absolute_difference_as_percent_of_the_mean_size": 9.1, "mean_absolute_difference_in_changes_between_members_as_percent_of_their_mean_size": null}, "rev-vdW-DF2 against r²SCAN+rVV10": {"on_each_member's_sign": {"agree": 2, "disagree": 0}, "on_each_pair's_order": {"agree": 0, "disagree": 0, "too_close_to_tell": 1}, "mean_difference": 0.02, "mean_absolute_difference_as_percent_of_the_mean_size": 18.2, "mean_absolute_difference_in_changes_between_members_as_percent_of_their_mean_size": null}, "ωB97M-V against r²SCAN+rVV10": {"on_each_member's_sign": {"agree": 2, "disagree": 0}, "on_each_pair's_order": {"agree": 0, "disagree": 0, "too_close_to_tell": 1}, "mean_difference": 0.04, "mean_absolute_difference_as_percent_of_the_mean_size": 36.4, "mean_absolute_difference_in_changes_between_members_as_percent_of_their_mean_size": null}, "RPBE against r²SCAN+rVV10": {"on_each_member's_sign": {"agree": 0, "disagree": 2}, "on_each_pair's_order": {"agree": 0, "disagree": 0, "too_close_to_tell": 1}, "mean_difference": -0.27, "mean_absolute_difference_as_percent_of_the_mean_size": 245.5, "mean_absolute_difference_in_changes_between_members_as_percent_of_their_mean_size": null}}}]}